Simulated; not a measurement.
{"formula": "MgBi2", "space_group": "Cmcm", "property": "plasma frequency and Fermi velocity", "method": {"name": "r²SCAN+rVV10", "program": "The DFT code and BoltzTraP2 26.3.1", "known_error": "In our tests on 28 metals, its plasma frequencies missed the measured ones by 13% in the median and were mostly too high, most of all in the magnets Fe and FeSn, at 1.7 and 2.6 times the measured."}, "notes": ["BoltzTraP2 interpolated the bands from 1480 irreducible k-points. The sums over the Fermi surface are at 300 K, without spin–orbit coupling. The plasma frequency is Drude's, unscreened. All electrons are taken to have one mean free path λ, which isn't calculated. Correlations that make electrons heavier are left out."], "caution": "The crystal's structure or ground state is in some doubt; see the notes after the results.", "values": {"plasma_frequency_eV": 7.19, "rms_fermi_velocity_1e5_m_per_s": 10.7, "resistivity_times_mean_free_path_1e-16_ohm_m2": 11.3, "lowest_plasma_frequency_eV": 5.14, "highest_plasma_frequency_eV": 8.37, "resistivity_times_mean_free_path_along_best_axis_1e-16_ohm_m2": 8.98, "resistivity_times_mean_free_path_along_worst_axis_1e-16_ohm_m2": 19.0}, "structure": {"cell": {"a": 3.447, "b": 17.556, "c": 5.54}, "sites": [["Mg", "4c", 0, 0.0612, 0.25], ["Bi", "4c", 0, 0.4143, 0.25], ["Bi", "4c", 0, 0.7078, 0.25]], "relaxed_in": "r²SCAN+rVV10", "starting_structure": "a calculated one from the Materials Project"}, "ground_state": {"method": "r²SCAN+rVV10", "program": "dft", "energy_above_hull_meV_per_atom": 137, "magnetic_order": "none"}, "notes_on_the_results": {"notes": ["The plasma frequency is 8.37 eV along a, 7.65 along c and 5.14 along b, with a root mean square of 7.19. On their own k-mesh, these sums have 0.48 states per eV and atom at the Fermi level.", "The resistivity times λ is 8.98 × 10⁻¹⁶ Ω m² along a, 9.86 along c and 19.0 along b, with a harmonic mean of 11.3.", "The remaining notes are on the crystal's structure and ground state.", "The crystal's relaxation moved far from the starting structure.", "Another structure of this formula, one from the Materials Project in space group C2/m, lies 26 meV per atom below the crystal."]}, "run_times": {"this_property": ["r²SCAN+rVV10 single point with band energies (6 atoms, 288 k-points, bands at 96 k-points): 17 s on 4 vCPUs (AMD EPYC).", "r²SCAN+rVV10 single point with band energies, 6 runs (6 atoms, 288 k-points): from 6 s (bands at 220 k-points) to 20 s (bands at 1,480 k-points) on 16 vCPUs (AMD EPYC), summing to 68 s.", "BoltzTraP2, band interpolation and Boltzmann transport, 4 runs (6 atoms, 7 bands): from 9 s (96 irreducible k-points) to 16 s (1,480 irreducible k-points) on 4 vCPUs (AMD EPYC), summing to 47 s.", "Together these used 22 vCPU-minutes."]}}